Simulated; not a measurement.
{"formula": "Fr2NpO2Br4", "space_group": "P2_1/c", "property": "Bader charges", "method": {"name": "r²SCAN+U (U = 1 eV on Np), with Bader's analysis of the density", "program": "our DFT code", "known_error": "In our tests on over 100 crystals, our DFT code's and VASP's mean charges of an element differed by 0.01 e in the median, and by about 0.3 e at most, in perchlorates, where our DFT code's match a calculation with all the electrons."}, "notes": ["A Bader charge is not an oxidation state: in a salt it's usually smaller, and in an alloy it also counts how the atoms share the space.", "Our own script averages the atoms' charges, and gives any maximum of the density on a bond between two like atoms of a non-metal or metalloid to those atoms.", "The values leave out spin–orbit coupling.", "The remaining notes are on the crystal's structure and ground state.", "Nearly all the compounds of Fr from which the hull is built are copies of like elements' compounds, so a missing competing phase is likelier than usual.", "The ground state's moments on neptunium are the spins alone, without the orbital moments that spin–orbit coupling brings. The real moments on neptunium, and their order, may be quite different, or they may vanish.", "With spin–orbit coupling a gap in r²SCAN+U is usually too narrow, so it needn't be nearer the real one than the gap without.", "r²SCAN+U can choose the wrong magnetic order, or give one to a crystal that really has none."], "caution": "The crystal's structure or ground state is in some doubt; see the notes after the results.", "values": {"mean_charges_e": {"Fr": 0.89, "Np": 2.62, "O": -0.89, "Br": -0.65}, "mean_basin_volumes_Å3": {"Fr": 44.3, "Np": 16.7, "O": 18.3, "Br": 42.7}}, "structure": {"cell": {"a": 6.602, "b": 9.966, "c": 10.144, "beta": 105.02}, "sites": [["Fr", "4e", 0.3197, 0.117, 0.6623], ["Np", "2a", 0, 0, 0], ["O", "4e", 0.2002, 0.0979, 0.964], ["Br", "4e", 0.1596, 0.0565, 0.2806], ["Br", "4e", 0.2532, 0.7312, 0.5247]], "relaxed_in": "r²SCAN+U (U = 1 eV on Np)", "starting_structure": "a guess, made by putting other elements into another crystal's structure, with its cell estimated from like compounds, by learned potentials and a fit to DFT's volumes"}, "ground_state": {"method": "r²SCAN+U", "program": "our DFT code", "energy_above_hull_meV_per_atom": 17, "magnetic_order": "antiferromagnetic", "kind_of_order_is_decided_in_this_method": false}, "notes_on_the_results": {"notes": ["The basins leave out 3% of the cell, where the density is under 0.001 electrons per bohr³.", "The remaining notes are on the crystal's structure and ground state.", "The magnetic order is undecided, since the lowest states are too close to rank with confidence.", "The gap depends on the order: in r²SCAN+U and on the same k-points, another state, with a net moment of 1.0 μB per formula unit, has a gap that is 0.05 eV narrower."]}, "run_times": {"this_property": ["Our DFT code, r²SCAN+U single point with Bader charges (18 atoms, 60 k-points, spin-polarised): 2.0 min on 16 vCPUs (Intel Xeon)."]}}